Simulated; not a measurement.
{"formula": "Ba3NiGe2O8", "space_group": "P-3m1", "property": "relaxed structure and formation energy", "method": {"name": "r²SCAN+U (U = 2.4 eV on Ni)", "program": "dft", "known_error": "On oxides and halides with a U in our tests, it missed measured formation enthalpies by 0.03 eV per atom and volumes by 1% on average. Its competing phases and elements may have used one too. Put on one zero, their energies agreed within 0.13 meV per atom in nine of ten, but about one magnetic run in fifty ended in another state."}, "notes": ["A learned potential took the relaxation's first steps, and DFT finished it. No distortion of lower symmetry was looked for, except any that an order of spins or orbitals brings, so the crystal may be unstable against one.", "The hull is built from a list of measured and predicted phases of these elements, in the same method. Most of those were relaxed by a learned potential and then loosely by DFT, which in a few left the potential's cell as it was.", "The energies of the metals with a U, and of O₂, F₂ and Cl₂, each have a shift that is fitted to measured formation enthalpies.", "A label such as Ba1 counts that element's sites, in the structure's order.", "The formation energy is relative to bcc Ba, Ni's fitted energy, diamond Ge and O₂'s fitted energy.", "Our list of phases has no other structure of this formula, so none was compared.", "Its gap is called direct or indirect in the zone of the magnetic cell, which is twice as large as the crystal's primitive cell and folds its bands.", "In our tests on oxides of divalent Mn or Ni, the gap in r²SCAN with a U was mostly too narrow, by up to 1.8 eV.", "r²SCAN+U can choose the wrong magnetic order, or give one to a crystal that really has none."], "values": {"formation_energy_eV_per_atom": -2.471, "energy_above_hull_meV_per_atom": 31, "band_gap_eV": 3.98, "gap_is_direct": false, "least_direct_gap_eV": 3.99, "density_g_per_cm3": 5.93, "volume_Å3_per_atom": 14.87, "magnetic_order": "antiferromagnetic", "kind_of_order_is_decided_in_this_method": true, "net_moment_μB_per_formula_unit": 0.0, "dimensions_of_bonding": 3, "is_polar": false, "nearest_neighbours_Å": {"Ge–O": 1.72, "Ni–O": 2.12, "Ba–O": 2.48}, "neighbours": {"Ba1": "12 O (6 at 2.89 and 6 at 3.29 Å)", "Ba2": "10 O (1 at 2.48, 6 at 2.86 and 3 at 2.98 Å)", "Ni": "6 O at 2.12 Å [NiO₆ octahedron, angles 85 to 95°]", "Ge": "4 O (1 at 1.72 and 3 at 1.77 Å) [GeO₄ tetrahedron, angles 106 to 113°]", "O1": "1 Ge at 1.72 Å and 4 Ba (1 at 2.48 and 3 at 3.29 Å)", "O2": "1 Ge at 1.77 Å, 1 Ni at 2.12 Å (Ge–O–Ni 164°) and 4 Ba (2 at 2.86, 1 at 2.89 and 1 at 2.98 Å)"}, "shortest_distances_of_other_pairs_Å": {"Ba–Ge": 3.18, "Ba–Ni": 3.5, "Ni–Ge": 3.86}, "lowest_mixture_of_other_formulas": [{"formula": "Ba2GeO4", "space_group": "P2_1/c", "share_of_atoms": 0.5, "formation_energy_eV_per_atom": -2.802, "structure_is_from": "the Materials Project"}, {"formula": "BaGeO3", "space_group": "C2/c", "share_of_atoms": 0.357, "formation_energy_eV_per_atom": -2.59, "structure_is_from": "OQMD"}, {"formula": "NiO", "space_group": "Fm-3m", "share_of_atoms": 0.143, "formation_energy_eV_per_atom": -1.234, "structure_is_from": "the Materials Project"}], "energy_above_that_mixture_meV_per_atom": 31}, "structure": {"cell": {"a": 5.706, "c": 7.383}, "sites": [["Ba", "1a", 0, 0, 0], ["Ba", "2d", "1/3", "2/3", 0.3414], ["Ni", "1b", 0, 0, 0.5], ["Ge", "2d", "1/3", "2/3", 0.7726], ["O", "2d", "1/3", "2/3", 0.0049], ["O", "6i", 0.1679, 0.8321, 0.6794]], "relaxed_in": "r²SCAN+U (U = 2.4 eV on Ni)", "before_relaxation": {"source": "a calculated one from the Alexandria database", "space_group": "P-3m1", "cell": {"a": 5.782, "c": 7.473}, "sites": [["Ba", "1a", 0, 0, 0], ["Ba", "2d", "1/3", "2/3", 0.3405], ["Ni", "1b", 0, 0, 0.5], ["Ge", "2d", "1/3", "2/3", 0.7713], ["O", "2d", "1/3", "2/3", 0.0032], ["O", "6i", 0.1677, 0.8323, 0.6793]]}}, "notes_on_the_results": {"notes": ["Through its 12 O, Ba1 shares faces with 6 Ba and 2 Ni, edges with 6 Ba and 6 Ge, and corners with 6 Ba. Through its 10 O, Ba2 shares faces with 6 Ba, 3 Ni and 1 Ge, edges with 3 Ge, and corners with 9 Ba and 1 Ge. Through its 6 O, Ni shares faces with 8 Ba, and corners with 6 Ge. Through its 4 O, Ge shares a face with 1 Ba, edges with 6 Ba, and corners with 1 Ba and 3 Ni.", "Occupations of the d shells' natural orbitals, out of 1 for each spin, with U = 2.4 eV on Ni: Ni, majority 1.00 × 3, 0.99 × 2 and minority 1.00 × 3, 0.12 × 2."]}, "run_times": {"relaxation_and_ground_state": ["The learned potential PET-OMat, first guess at the structure, which DFT may not use (14 atoms): 11 s on 4 vCPUs (Intel Xeon).", "r²SCAN+U single point, 5 runs: from 8 s (14 atoms, 48 k-points, light settings) to 18 s (28 atoms, 32 k-points, spin-polarised, light settings) on 4 vCPUs (AMD EPYC), summing to 58 s.", "r²SCAN+U single point, 4 runs (spin-polarised): from 9 s (14 atoms, 240 k-points) to 27 s (28 atoms, 120 k-points) on 16 vCPUs (AMD EPYC), summing to 59 s.", "r²SCAN+U relaxation (14 atoms, 48 k-points, spin-polarised, 5 steps): 10 s on 16 vCPUs (AMD EPYC).", "r²SCAN+U single point with band energies, 3 runs (28 atoms, 120 k-points, spin-polarised): from 28 s (bands at 15 k-points) to 59 s (bands at 72 k-points) on 16 vCPUs (AMD EPYC), summing to 2.3 min.", "Together these used 60 vCPU-minutes."]}}